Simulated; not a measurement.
{"formula": "Zr4Co3Rh", "space_group": "Pm", "property": "plasma frequency and Fermi velocity", "method": {"name": "r²SCAN", "program": "The DFT code and BoltzTraP2 26.3.1", "known_error": "In our tests on 28 metals, its plasma frequencies missed the measured ones by 13% in the median and were mostly too high, most of all in the magnets Fe and FeSn, at 1.7 and 2.6 times the measured."}, "notes": ["BoltzTraP2 interpolated the bands from 2981 irreducible k-points. The sums over the Fermi surface are at 300 K, without spin–orbit coupling. The plasma frequency is Drude's, unscreened. All electrons are taken to have one mean free path λ, which isn't calculated. Correlations that make electrons heavier are left out.", "These are the figures of the magnetic order that is given, and can change much with that order.", "The remaining notes are on the crystal's structure and ground state.", "r²SCAN puts the magnetic metals Cr, Fe and Co too low in energy beside many of their compounds, so one that has been made can seem unstable, most of all where that element is among its competing phases.", "r²SCAN can give a metal moments that are too large, or that the real one lacks, and can choose the wrong order."], "values": {"plasma_frequency_eV": 2.59, "rms_fermi_velocity_1e5_m_per_s": 2.87, "resistivity_times_mean_free_path_1e-16_ohm_m2": 22.8, "lowest_plasma_frequency_eV": 2.2, "highest_plasma_frequency_eV": 2.76, "resistivity_times_mean_free_path_along_best_axis_1e-16_ohm_m2": 19.3, "resistivity_times_mean_free_path_along_worst_axis_1e-16_ohm_m2": 30.2, "spin_polarisation_of_current_percent": -9}, "structure": {"cell": {"a": 5.133, "b": 4.313, "c": 6.047, "beta": 90.83}, "sites": [["Zr", "1a", 0, 0, 0], ["Zr", "1a", 0.2354, 0, 0.5149], ["Zr", "1b", 0.507, 0.5, 0.1501], ["Zr", "1b", 0.7204, 0.5, 0.6593], ["Co", "1a", 0.5223, 0, 0.8788], ["Co", "1a", 0.7, 0, 0.3801], ["Co", "1b", 0.2045, 0.5, 0.7863], ["Rh", "1b", 0.0252, 0.5, 0.2868]], "relaxed_in": "r²SCAN", "starting_structure": "a calculated one from the Open Quantum Materials Database"}, "ground_state": {"method": "r²SCAN", "program": "dft", "energy_above_hull_meV_per_atom": 104, "magnetic_order": "ferrimagnetic"}, "notes_on_the_results": {"notes": ["The plasma frequency is 2.20 eV at 4° from c and 2.76 across that direction, with a root mean square of 2.59.", "The resistivity times λ is 19.3 × 10⁻¹⁶ Ω m² at 2° from the normal to the bc plane, 21.5 along b and 30.2 at 2° from c, with a harmonic mean of 22.8.", "The mean plasma frequency is 1.75 eV for the majority spin and 1.91 eV for the minority spin, which add in squares. In these sums the two spins have 0.26 and 0.27 states per eV and atom, with root-mean-square velocities of 2.76 and 2.96 × 10⁵ m/s. With one relaxation time, the current's spin polarisation is 9%, in favour of the minority spin."]}, "run_times": {"this_property": ["r²SCAN single point with band energies, 12 runs (8 atoms, 640 k-points, spin-polarised): from 46 s to 72 s (both of those: bands at 596 k-points) on 16 vCPUs (AMD EPYC), summing to 12 min.", "BoltzTraP2, band interpolation and Boltzmann transport, 4 runs (8 atoms): from 7 s (12 bands, 162 irreducible k-points) to 68 s (13 bands, 2,981 irreducible k-points) on 4 vCPUs (AMD EPYC), summing to 97 s.", "Together these used 3.2 vCPU-hours."]}}